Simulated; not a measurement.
{"formula": "BaNd2MnS5", "space_group": "I4/mcm", "property": "relaxed structure and formation energy", "method": {"name": "r²SCAN", "program": "our DFT code", "known_error": "On compounds of trivalent lanthanides with 4f in the core in our tests, it missed measured volumes by 1.5% and five formation enthalpies by 0.1 eV per atom on average. Its competing phases and elements may have used any of our builds. Put on one zero, their energies agreed within 0.13 meV per atom in nine of ten, but about one magnetic run in fifty ended in another state."}, "notes": ["A learned potential took the relaxation's first steps, and DFT finished it. No distortion of lower symmetry was looked for, except any that an order of spins or orbitals brings, so the crystal may be unstable against one.", "The hull is built from a list of measured and predicted phases of these elements, in the same method. Most of those were relaxed by a learned potential and then loosely by DFT, which in a few left the potential's cell as it was.", "A label such as S1 counts that element's sites, in the structure's order.", "Our list of phases has no other structure of this formula, so none was compared.", "Nd is calculated as trivalent, with its 4f electrons held in the core, so their moment and levels are left out. Its PAW file is pslibrary's, regenerated with an added f projector that was set by agreement with VASP.", "Holding 4f in the core leaves false steps in formation energy from one lanthanide to the next. The energy above the hull mostly cancels these steps. A frozen 4f shell overstates the lanthanides' contraction. In our r²SCAN tests against measured cells, insulators' volumes were typically 2% too large with Pr or Nd and 1 to 2% too small with Dy to Tm, against 0.5% too large with Y, La or Lu.", "r²SCAN can choose the wrong magnetic order, or give one to a crystal that really has none."], "caution": "Some of these results are doubtful; see the notes after them.", "values": {"formation_energy_eV_per_atom": -2.134, "energy_above_hull_meV_per_atom": 8, "band_gap_eV": 1.41, "gap_is_direct": false, "least_direct_gap_eV": 1.58, "density_g_per_cm3": 4.94, "volume_Å3_per_atom": 23.94, "magnetic_order_without_4f_moments": "antiferromagnetic", "kind_of_order_is_decided_in_this_method": true, "net_moment_without_4f_moments_μB_per_formula_unit": 0.0, "dimensions_of_bonding": 3, "is_polar": false, "nearest_neighbours_Å": {"Mn–S": 2.33, "Nd–S": 2.79, "Ba–S": 3.41}, "neighbours": {"Ba": "10 S (8 at 3.41 and 2 at 3.44 Å)", "Nd": "8 S (2 at 2.79, 2 at 2.97 and 4 at 3.08 Å) and 1 Nd at 3.62 Å", "Mn": "4 S at 2.33 Å [MnS₄ tetrahedron, angles 93 to 118°]", "S1": "4 Nd at 2.97 Å and 2 Ba at 3.44 Å", "S2": "1 Mn at 2.33 Å, 3 Nd (1 at 2.79 and 2 at 3.08 Å) and 2 Ba at 3.41 Å"}, "shortest_distances_of_other_pairs_Å": {"Nd–Mn": 3.89, "Ba–Mn": 3.96}, "lowest_mixture_of_other_formulas": [{"formula": "BaNd2S4", "space_group": "Pnma", "share_of_atoms": 0.778, "formation_energy_eV_per_atom": -2.434, "structure_is_from": "the Materials Project"}, {"formula": "MnS", "space_group": "F-43m", "share_of_atoms": 0.222, "formation_energy_eV_per_atom": -1.12, "structure_is_from": "the Materials Project"}], "energy_above_that_mixture_meV_per_atom": 8}, "measured": ["Measured at an unlisted temperature: a = 7.858 Å and c = 13.781 Å (Wakeshima and Hinatsu, Journal of Solid State Chemistry 159, 163, 2001; COD 1526916). The relaxed volume is 1.3% larger. In the measured cell, the relaxed fractional coordinates put every atom within 0.03 Å of its measured place.", "Measured: volume 23.64 Å³/atom (diffraction)."], "structure": {"cell": {"a": 7.911, "c": 13.772}, "sites": [["Ba", "4a", 0, 0, 0.25], ["Nd", "8h", 0.1618, 0.6618, 0], ["Mn", "4b", 0, 0.5, 0.25], ["S", "4c", 0, 0, 0], ["S", "16l", 0.1509, 0.6509, 0.3668]], "relaxed_in": "r²SCAN", "before_relaxation": {"source": "a measured one from the Crystallography Open Database", "space_group": "I4/mcm", "cell": {"a": 7.858, "c": 13.781}, "sites": [["Ba", "4a", 0, 0, 0.25], ["Nd", "8h", 0.1613, 0.6613, 0], ["Mn", "4b", 0, 0.5, 0.25], ["S", "4c", 0, 0, 0], ["S", "16l", 0.1536, 0.6536, 0.3671]]}}, "notes_on_the_results": {"notes": ["Through its 10 S, Ba shares faces with 8 Nd, edges with 4 Ba and 4 Mn, and corners with 2 Ba and 8 Nd. Through its 8 S, Nd shares faces with 4 Ba and 5 Nd, edges with 2 Mn, and corners with 4 Ba, 2 Nd and 2 Mn. Through its 4 S, Mn shares edges with 4 Ba and 4 Nd, and corners with 4 Nd.", "The formation energy is relative to bcc Ba, double hcp Nd, antiferromagnetic δ-Mn (lower in r²SCAN than its usual form) and orthorhombic S₈.", "The MnS in the mixture lies 45 meV per atom below its usual form, which is in space group Fm-3m (COD 9008675).", "The relaxed crystal is itself among the listed phases, one from the Materials Project, and the Materials Project or the COD lists a sample in its space group.", "The band gap is indirect, from a point near k = (0.24, 0.24, 0) to the zone-boundary point k = (0, 0, 1). The least direct gap lies at the zone-boundary point k = (0, 0, 1). Here k is in the reciprocal axes of the conventional cell.", "Without a U, the gap in r²SCAN of a compound with moments on an open d shell can be several times too narrow."]}, "run_times": {"relaxation_and_ground_state": ["The learned potential PET-OMat, first guess at the structure, which DFT may not use (18 atoms): 9 s on 4 vCPUs (AMD EPYC).", "Our DFT code, r²SCAN single point, 5 runs (18 atoms, spin-polarised): from 12 s (3×3×3 k-mesh, light settings) to 19 s (3×3×3 k-mesh) on 4 vCPUs (AMD EPYC), summing to 79 s.", "Our DFT code, r²SCAN single point, 7 runs (spin-polarised): from 12 s to 22 s (both of those: 36 atoms, 16 k-points, light settings) on 16 vCPUs (AMD EPYC), summing to 1.9 min.", "Our DFT code, r²SCAN relaxation (18 atoms, 3×3×3 k-mesh, spin-polarised, 6 steps): 10 s on 16 vCPUs (AMD EPYC).", "Our DFT code, r²SCAN single point with band energies, 2 runs (18 atoms, 5×5×5 k-mesh, spin-polarised): 25 s (bands at 16 k-points) and 59 s (bands at 42 k-points) on 16 vCPUs (AMD EPYC).", "Together these used 61 vCPU-minutes."]}}